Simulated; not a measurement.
{"material": "amorphous Hf₆₀Ba₃₅Sc₅ oxide", "nominal_atomic_percent": {"Ba": 13.33, "Hf": 22.86, "O": 61.9, "Sc": 1.9}, "how_its_cells_were_made": "The learned potential PET-MAD-S 1.6 cooled 6 melts of about 101 atoms (starting temperature 4500 K) at 99 K/ps, with its pressure corrected to DFT's, to 45% of their starting temperature, and then to 300 K in a few ps. VASP, in r²SCAN+rVV10 without spin, then relaxed each glass's atoms and volume at 0 K. Springs kept the hot anions from pairing. So fast a quench leaves more disorder than a real glass has, and the composition may really crystallise or unmix.", "cell": "Number 2 of 6. One cell's values scatter about the glass's.", "atoms_in_the_cell": {"Ba": 14, "Hf": 23, "O": 63, "Sc": 2}, "structure": {"method": "A learned potential's quench, last relaxed in r²SCAN+rVV10 by our DFT code.", "cubic_cell_side_angstrom": 11.644, "positions_angstrom": {"Ba": [[0.54, 3.62, 1.99], [4.4, 4.92, 0.21], [9.61, 2.23, 11.3], [1.14, 4.96, 9.69], [10.08, 10.11, 5.69], [10.52, 7.1, 7.64], [5.89, 8.14, 6.57], [0.98, 1.76, 5.56], [2.48, 9.71, 4.62], [3.83, 10.19, 0.76], [7.36, 4.82, 9.45], [4.38, 3.98, 7.55], [0.04, 10.64, 2.18], [9.58, 6.15, 0.51]], "Hf": [[4.16, 1.44, 10.36], [3.52, 5.04, 3.77], [9.04, 1.44, 3.14], [10.12, 3.49, 7.75], [1.14, 1.62, 9.51], [6.75, 8.04, 0.83], [4.29, 7.59, 9.77], [5.91, 2.21, 4.5], [7.89, 1.46, 6.84], [6.76, 10.68, 3.77], [2.42, 6.62, 6.45], [8.45, 7.58, 3.56], [9.35, 4.31, 4.76], [2.59, 10.41, 8.66], [6.15, 2.05, 0.94], [1.63, 7.08, 0.89], [4.41, 0.26, 6.67], [9.46, 0.0, 8.85], [11.29, 9.44, 10.39], [6.68, 4.78, 2.85], [6.45, 10.87, 9.72], [0.18, 6.74, 4.11], [3.59, 1.48, 2.79]], "O": [[0.45, 11.04, 4.77], [3.93, 1.33, 4.93], [10.1, 7.73, 4.61], [4.89, 0.33, 8.75], [8.77, 8.56, 1.8], [5.29, 3.06, 2.53], [1.66, 5.49, 4.61], [5.48, 10.73, 5.31], [0.87, 7.75, 5.81], [9.78, 0.67, 6.9], [7.34, 9.54, 11.21], [7.9, 1.15, 1.37], [8.06, 7.03, 8.01], [3.98, 6.51, 5.27], [1.0, 7.91, 2.77], [10.09, 4.75, 9.2], [0.89, 9.44, 8.77], [3.62, 10.06, 6.95], [0.24, 2.64, 8.0], [8.8, 11.05, 3.1], [10.22, 10.49, 0.1], [8.4, 3.42, 6.46], [7.42, 11.48, 7.98], [4.92, 7.77, 0.17], [10.26, 7.78, 10.25], [3.79, 9.57, 9.96], [10.56, 1.5, 1.92], [7.19, 3.91, 1.01], [2.6, 3.12, 3.37], [9.58, 9.7, 8.68], [8.79, 2.2, 8.71], [0.34, 5.78, 0.41], [5.7, 2.78, 10.69], [6.18, 8.95, 9.01], [3.34, 7.56, 7.96], [5.0, 5.77, 2.65], [7.52, 6.9, 10.94], [2.55, 5.64, 2.0], [2.13, 4.96, 7.35], [10.56, 4.87, 6.26], [5.61, 0.69, 2.95], [5.08, 5.79, 9.34], [2.52, 11.52, 2.62], [11.27, 0.24, 9.65], [7.62, 0.86, 4.87], [5.18, 4.05, 4.82], [2.95, 2.84, 9.57], [7.86, 5.72, 4.37], [1.01, 8.95, 0.15], [2.45, 0.2, 10.26], [10.27, 2.57, 4.37], [7.41, 6.51, 2.03], [2.49, 0.65, 7.53], [8.21, 0.12, 10.45], [10.49, 5.37, 3.29], [7.75, 3.11, 3.66], [5.6, 0.17, 11.34], [0.49, 2.72, 10.97], [5.86, 1.87, 6.59], [3.89, 1.74, 0.78], [7.51, 8.94, 4.61], [6.21, 9.65, 2.14], [2.72, 6.74, 10.83]], "Sc": [[8.44, 10.68, 0.83], [8.13, 8.22, 9.54]]}}, "density": {"method": "The volume that VASP's r²SCAN+rVV10 gave after the learned potential's quench.", "known_error": "It was 4% from the measured density (root mean square) in 45 oxide glasses and dense films.", "g_per_cm3": 7.5}, "thermal_conductivity": {"method": "Calculated by the harmonic theory of Allen and Feldman, in r²SCAN+rVV10 without spin, by our plane-wave PAW DFT code. That relaxed the cell's atoms again at its volume, to 0.003 eV/Å, and found its force constants by perturbation theory, at 500 eV and Γ. They were interpolated to 4×4×4 wavevectors, with the long-ranged forces of the Born charges. A mode's diffusivity sums its couplings to the others by the heat flux, and we gave that sum's delta function a Gaussian's standard deviation of 0.9 meV, which is four spacings of the lower half of the modes. The modes have Bose–Einstein statistics, and the structure is frozen at every temperature. Anharmonicity, the long free paths of sound waves, any electrons' heat and a film's interfaces are left out.", "known_error": "It usually reads low, and it failed its check on films. For about 55 bulk oxide glasses at room temperature, it gave a median 0.8 of the measured value, and 0.65 to 1.1 for eight in ten. About a quarter of those were measured as diffusivities, which we multiplied by our own heat capacities. For 19 oxide and nitride films the median was 0.8 too, but that range was 0.5 to 1.6, and it predicted the changes between one laboratory's films no better than assuming none. In–Zn and In–Ga–Zn oxides read 0.45 to 0.75, and no oxide of Hf or Zr could be checked. Other temperatures are nearly unchecked, and the cold values can be much lower still, as Si₃N₄'s was at 100 K.", "cautions": ["Some of these results are doubtful; see the notes after them."], "at_300_k_w_per_m_k": 0.644, "along_x_y_and_z_at_300_k_w_per_m_k": [0.644, 0.617, 0.67], "by_temperature_w_per_m_k": {"100 K": 0.357, "150 K": 0.468, "200 K": 0.548, "250 K": 0.605, "300 K": 0.644, "400 K": 0.692, "500 K": 0.718, "600 K": 0.734}, "notes_on_the_results": {"cautions": ["In this cell, some interpolated modes away from Γ are imaginary, and are left out."]}}, "dielectric_response": {"method": "Perturbation theory in r²SCAN+rVV10 by our DFT code, on a shifted 2×2×2 mesh, with the ions' part from the harmonic modes at Γ. One soft mode can dominate that part in a cell.", "known_error": "These weren't themselves checked against measurements. In 356 oxide cells both constants were a median 2% above those of a method in VASP, whose static constant erred by about 25% against measured oxides. That one was 1.6 to 1.8 times too high for five of nine films with much La or Zr, and only 0.4 to 0.6 of the four highest measured constants, those of Nb₂O₅, SrTa₂O₆, LaLuO₃ and a bismuth borate.", "electronic_dielectric_constant": 3.9, "static_dielectric_constant": 19.6, "mean_born_charges_e": {"Ba": 2.76, "Hf": 4.62, "O": -2.41, "Sc": 3.52}}, "run_times": ["r²SCAN+rVV10 relaxation, perturbation theory with a field and Allen–Feldman sums in our DFT code (102 atoms): 977 s on 16 vCPUs (AMD EPYC)."]}